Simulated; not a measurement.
{"formula": "AgCu2TaSe4", "space_group": "P-42m", "property": "point defect", "of": {"defect": "W on Ta's site"}, "method": {"name": "r²SCAN+rVV10 supercell at one k-point, searched from several starting structures in PBEsol, corrected for its size, and set against HSE06's band edges", "program": "VASP 6.6.1, with our DFT code for the band edges and the permittivity, and pydefect 0.10.1 for the correction"}, "notes": ["Charges from +1 to −1 were calculated, in a supercell of 48 atoms whose images lie 10.0 Å apart. There, at one mean-value k-point, away from Γ, VASP relaxed eleven defect structures with PBEsol, and then, with r²SCAN+rVV10, the best at each charge that the defect held. A relaxation stops, often at its first step in the second functional, once it is predicted to gain under 4 meV more in the first or 8 meV in the second, and that gain is counted. One that runs out of steps may have up to 50 meV left. The size correction (after Kumagai and Oba) uses a static permittivity of 6.1 to 6.7 by axis.", "Where W has a partly filled d or f shell, its levels are less sure, since r²SCAN misplaces such a shell.", "Spin–orbit coupling is left out, though it is strong in the 5d shell of W, so any level or spin that involves that shell is less sure.", "The remaining notes are on the crystal's structure and ground state.", "r²SCAN+rVV10 puts Cu's and Ag's filled d levels too high, so such a compound's gap is typically 0.6 to 1.1 eV too narrow, and can close."], "caution": "Some of these results are doubtful; see the notes after them.", "values": {"host_band_gap_eV": 2.31, "stable_charges": [1, 0, -1], "transition_levels": [{"charges": "+1/0", "above_valence_band_eV": 1.28, "below_conduction_band_eV": 1.03}, {"charges": "0/-1", "above_valence_band_eV": 2.11, "below_conduction_band_eV": 0.2}], "formation_energy_with_fermi_level_at_valence_band_top_eV": {"+1": 0.21, "0": 1.49, "-1": 3.6}, "formation_energy_with_fermi_level_in_mid_gap_eV": 1.37, "growth_for_these_energies": {"favours_the_defect": "most", "chemical_potentials_from_elements_at_0_K_eV": {"W": -1.74, "Ta": -2.92}, "in_equilibrium_with": ["solid Ag₂Se from the Materials Project", "solid CuTaSe₃ (structure by analogy)", "solid Cu₃TaSe₄ from the Materials Project", "solid AgSe₂ (structure by analogy)", "solid WSe₂ from the Materials Project"]}, "unpaired_electrons": {"+1": 0, "0": 1, "-1": 2}, "capture_of_a_carrier": {"charge_before": 0, "captures": "hole", "zero_phonon_line_eV": 1.28, "relaxation_energy_eV": 0.05, "mean_phonon_energy_meV": null, "huang_rhys_factor": null, "classical_barrier_to_nonradiative_capture_eV": null, "emission_peak_if_radiative_eV": 1.23, "emission_width_at_300_K_eV": 0.12}}, "structure": {"cell": {"a": 5.651, "c": 6.056}, "sites": [["Ag", "1a", 0, 0, 0], ["Cu", "2f", 0.5, 0, 0.5], ["Ta", "1c", 0, 0, 0.5], ["Se", "4n", 0.2555, 0.2555, 0.2748]], "relaxed_in": "r²SCAN+rVV10", "starting_structure": "a calculated one, made by putting other elements into a structure from the Materials Project or the Crystallography Open Database and relaxing it with the learned potential PET-OMat"}, "ground_state": {"method": "r²SCAN+rVV10", "program": "our DFT code", "energy_above_hull_meV_per_atom": 0, "magnetic_order": "none"}, "notes_on_the_results": {"notes": ["Aligned by the mean electrostatic potential, HSE06's valence-band top lies 0.43 eV below r²SCAN+rVV10's, and its conduction-band bottom 0.21 eV above r²SCAN+rVV10's, whose gap is 1.68 eV with the supercell's settings. These values leave out spin–orbit coupling, which narrows the ground state's gap by 0.03 eV. Unless it is said below, a deep level stays put while those edges move, so its depth changes by that edge's shift.", "At a charge of +1, it has 4 Se at 2.41 Å and 4 Cu at 2.81 Å, where Ta had 4 Se at 2.46 Å and 4 Cu at 2.83 Å. At a charge of 0, with one unpaired electron and 79% of the atoms' spin on one W, it has 4 Se at 2.43 Å and 4 Cu at 2.81 Å, where Ta had 4 Se at 2.46 Å and 4 Cu at 2.83 Å. At a charge of −1, with two unpaired electrons and 70% of the atoms' spin on one W, it has 4 Se at 2.48 Å and 4 Cu at 2.82 Å, where Ta had 4 Se at 2.46 Å and 4 Cu at 2.83 Å.", "At a charge of 0 the defect can capture a hole from the valence-band top, which frees 1.28 eV. The atoms then move, by 0.9 amu^½ Å in mass-weighted distance, and give 0.05 eV to phonons, so the emission peaks at 1.23 eV. They relax too little within the cell for the phonons' energy to be told from noise, but by a classical estimate the band is 0.12 eV wide at half its height at 300 K. As it came, that energy is 28 meV, for a Huang–Rhys factor of 1.7, which is only for information. The two states' parabolas cross 8.1 eV up, which is the classical barrier to capture without light. Any error in HSE06's gap passes into these energies. This isn't the light of a transition within W's own d or f shells, which wasn't calculated. With so little relaxation the barrier can't be told from noise either. In our tests in GaN, this method's emission peaks were 0.15 to 0.9 eV too low.", "The level (0/−1) lies inside r²SCAN's own conduction band, and would leave the gap if it moved with that edge to HSE06's. Each charge's spin was chosen at a k-point that splits degenerate levels, and in PBEsol unless another came close there, so a higher one may be the true one. Only the nearest neighbours are listed, so longer bonds may be left out."], "on_the_method": {"known_error": "Twenty donors' levels were 0.15 eV from measured ones on average, but the seven deeper than 0.1 eV were 0.4 off and the worst 1.4; formation energies were 0.5 eV off for Schottky and Frenkel pairs, nearly all in halides, and a like calculation of neutral oxygen vacancies was 0.8 eV off."}}, "run_times": {"this_property": ["Our DFT code, r²SCAN single point, 2 runs (8 atoms): 6 s (48 k-points) and 15 s (192 k-points) on 4 vCPUs (AMD EPYC).", "Our DFT code, r²SCAN single point with band energies, 2 runs (8 atoms, 48 k-points): 6 s (bands at 13 k-points) and 16 s (bands at 41 k-points) on 4 vCPUs (AMD EPYC).", "Our DFT code, HSE06 single point with band energies (8 atoms, 54 k-points, bands at 8 k-points): 92 s on 16 vCPUs (Intel Xeon).", "Our DFT code, r²SCAN single point with band energies (8 atoms, 5×5×5 k-mesh, bands at 4 k-points): 7 s on 4 vCPUs (AMD EPYC).", "Our DFT code, r²SCAN DFPT Γ-point phonons, permittivity and Born charges with their ground state (8 atoms, 5×5×5 k-mesh, further k-points of its own for the field's response): 52 s on 16 vCPUs (Intel Xeon).", "pydefect, finite-size charge corrections, 13 runs: 2 to 3 s each on 4 vCPUs (AMD EPYC), summing to 27 s.", "Its runs, timed or not, include those on the perfect crystal, and any on an element, but not those behind its hull of competing phases."]}}